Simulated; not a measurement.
{"material": "amorphous SiO₂/largely crystalline HfO₂ with an oxide layer of 75% Dy and 25% Sm", "family": "dipole layers between amorphous silica and largely crystalline hafnia", "design": {"dopant": "Dy", "codopant": "Sm", "share": 25}, "added_cations_1e14_per_cm2": {"Dy": 5.44, "Sm": 1.81}, "method": "Learned potentials made this structure. NEP89 quenched the two films, and PET-MAD relaxed them, and then, with every mass set to 25 u, melted the middle of the stack at 5000 K, held it at 3200 K for 4.5 ps, cooled it to 1400 K in 9 ps and then to 100 K, and relaxed it. r²SCAN in our DFT code at 500 eV (PAW, Γ point, dipole correction) then relaxed it for up to 12 steps, towards 0.12 eV/Å. Atoms tagged 0 stayed where the potentials put them, and those tagged 2 moved as one body. The undoped stacks' and crystalline oxides' values were calculated beforehand in our DFT code, with the same PAW files. A threshold shift is the vacuum step of a blank, which is the same stack with a layer of HfO₂, less this stack's. The learned potential is poor for open 4f shells, so it melted Y in place of Dy, and only the DFT relaxation tells the two apart. There Dy is trivalent, with its 4f electrons held in the core, so their levels are left out of the gap. The learned potential is poor for open 4f shells, so it melted Y in place of Sm, and only the DFT relaxation tells the two apart. There Sm is trivalent, with its 4f electrons held in the core, so their levels are left out of the gap.", "check_against_measurements": "This method missed its check: for six elements, differences between mean shifts were 0.32 V off, where 0.25 was allowed and predicting no change gives 0.44. That supports a large change's direction, and not its size. The other quantities are unchecked. Measured with Dy alone, in other stacks: about −0.25 V from a 1 nm cap, of which an unknown share reached the interface (Van Elshocht et al., Journal of Vacuum Science and Technology B 27, 209, 2009). No measured shift was compared for Sm.", "limits": "There is no silicon channel, gate metal or fixed charge, and the layer was put at the interface by hand. The potentials have no explicit long-range electrostatics. PET-MAD's energies favour large dipoles more than r²SCAN's do, so it probably exaggerates differences between layers. The slab's free faces can set its gap. The melt's height is fixed by an assumed volume for each oxide, which the added thickness mostly repeats.", "note": "This is one small glass. Its step scatters from glass to glass by 0.6 to 1.2 V, depending on the layer, so only the mean of many is a prediction. A state's shares are as our DFT code divides it among the atoms, and another division would give other shares.", "caution": "Some of these results are doubtful; see the notes after them.", "zero_of_the_shifts": "The blank only adds HfO₂ to HfO₂, which should shift nothing, yet its vacuum step lies 0.26 ± 0.05 V from that of the stack with no layer, for an unknown cause. So the zero of these shifts is unsure by about that much, and those from the blank were mostly more negative than the measured ones.", "threshold_shift_of_all_cells_V": {"mean": -0.396, "standard_error": 0.062, "cells": 128, "mean_from_the_stack_with_no_layer": -0.131}, "r2SCAN": {"vacuum_step_hafnia_less_silica_eV": -2.237, "slab_gap_eV": 3.683, "highest_filled_state_shares": {"O": 0.95, "Si": 0.04, "Hf": 0.0, "Dy": 0.0, "Sm": 0.01}, "lowest_empty_state_shares": {"O": 0.39, "Si": 0.0, "Hf": 0.61, "Dy": 0.0, "Sm": 0.0}, "threshold_shift_V": -0.149, "largest_force_left_eV_per_angstrom": 0.073, "dopants": {"Dy": {"effective_coordination_number": 5.43, "oxygen_bond_angstrom": 2.262, "share_of_its_oxygens_on_Si": 0.26, "share_of_its_oxygens_on_Hf": 0.65}, "Sm": {"effective_coordination_number": 4.21, "oxygen_bond_angstrom": 2.261, "share_of_its_oxygens_on_Si": 0.67, "share_of_its_oxygens_on_Hf": 0.11}}, "Si_O_Si_bridges": 43, "oxygens_on_one_Si": 10, "O_O_bonds": 0}, "structure_from_the_learned_potentials": {"cell_angstrom": [10.5, 10.5, 29.0], "elements": "O Si Si Si O O O Si O O O Si Si O Si O Si Si Si O Si O O Si O O O Si Si O O O O O Si O O Si O O Si O O O O Si O O Si O O O O Si O Si O O O Si Si O O Si O O O O O O O O Hf O O Hf O O O O Hf O O Hf Hf O Hf O O O Hf O Hf O O O O O Hf O Hf O O O Hf O O Hf O O Hf Hf O O Hf O O O O Hf Hf O O O O Hf O Hf O O Hf O O O Hf O O O Hf O Hf O O Hf O Dy O Dy Dy O O Dy O O Dy O Dy O Sm Sm O O O O", "tags": "11100011111001000110111001011001110001011000001100101011000001110010000121212211121221122211111221212111221211112122221122111122221211222222112111111111111111111111", "positions_angstrom": [[7.508, 2.624, 13.149], [3.635, 4.596, 11.182], [6.606, 7.072, 9.048], [1.159, 3.825, 5.847], [6.919, 7.622, 5.863], [6.469, 1.469, 6.084], [9.836, 4.362, 9.807], [8.216, 4.499, 10.168], [1.348, 1.343, 12.615], [7.583, 0.923, 10.954], [4.683, 10.019, 11.105], [8.874, 3.632, 6.172], [10.361, 4.846, 8.348], [6.495, 0.256, 13.165], [3.841, 4.795, 5.651], [1.033, 4.197, 7.434], [7.846, 0.888, 6.761], [7.092, 1.551, 9.555], [4.173, 0.395, 9.747], [4.77, 3.497, 5.252], [8.284, 4.09, 13.244], [0.03, 0.328, 10.651], [0.629, 9.359, 13.039], [8.081, 8.376, 6.746], [1.217, 0.791, 8.084], [8.094, 4.713, 11.761], [1.856, 8.238, 7.264], [4.54, 8.502, 15.017], [0.873, 10.181, 9.393], [8.982, 2.022, 6.466], [10.392, 9.069, 8.716], [9.205, 0.59, 12.974], [5.637, 7.607, 10.193], [1.201, 6.341, 15.224], [2.26, 1.358, 6.981], [3.602, 4.779, 7.25], [3.718, 9.927, 8.474], [7.741, 1.149, 12.528], [2.317, 4.683, 5.058], [9.814, 3.949, 13.618], [2.719, 1.862, 11.926], [7.567, 8.204, 8.306], [1.594, 2.268, 5.832], [10.159, 4.002, 5.221], [4.715, 6.122, 5.329], [6.066, 3.047, 6.135], [2.869, 5.98, 10.958], [5.481, 1.284, 9.428], [0.318, 7.854, 7.74], [0.245, 6.421, 8.513], [2.033, 9.295, 10.112], [8.157, 9.908, 6.205], [2.642, 3.46, 11.87], [4.162, 3.597, 8.192], [7.504, 3.112, 9.676], [4.945, 0.004, 12.679], [7.372, 3.883, 5.61], [3.384, 2.216, 7.793], [7.768, 0.681, 8.347], [3.17, 9.232, 7.098], [5.41, 7.195, 6.339], [4.099, 3.971, 9.735], [7.53, 5.803, 9.502], [0.193, 0.203, 12.283], [5.585, 6.609, 7.854], [2.811, 0.039, 6.204], [2.994, 1.31, 10.403], [9.612, 7.793, 6.619], [8.996, 4.578, 7.495], [4.389, 8.449, 6.407], [5.712, 3.369, 7.707], [4.435, 9.219, 13.523], [4.142, 10.488, 23.513], [1.597, 5.254, 20.266], [5.615, 10.49, 22.128], [0.13, 1.376, 17.471], [2.85, 8.746, 23.885], [8.135, 6.988, 21.934], [1.621, 2.299, 16.391], [5.094, 1.881, 16.375], [5.992, 1.728, 18.108], [8.138, 3.489, 21.935], [9.897, 0.342, 19.093], [4.143, 3.489, 23.516], [6.727, 5.242, 22.42], [7.225, 10.439, 17.982], [0.321, 5.284, 18.381], [5.61, 6.99, 22.126], [0.044, 1.739, 23.936], [0.043, 8.74, 23.938], [3.51, 3.088, 16.64], [10.072, 3.073, 18.747], [8.369, 3.54, 19.769], [6.995, 6.686, 18.041], [2.123, 1.816, 20.233], [2.889, 10.49, 21.927], [5.29, 8.738, 23.941], [2.258, 4.4, 17.898], [9.394, 3.489, 23.516], [4.352, 6.879, 18.147], [1.476, 5.244, 22.414], [6.903, 8.663, 20.163], [10.34, 9.65, 16.732], [1.638, 7.078, 18.223], [1.48, 1.741, 22.413], [0.359, 6.992, 22.123], [1.625, 8.743, 20.283], [6.73, 1.739, 22.421], [4.444, 3.083, 18.67], [7.26, 1.708, 20.153], [2.952, 10.436, 19.778], [8.244, 6.943, 19.716], [5.614, 3.49, 22.129], [9.443, 5.291, 19.893], [1.479, 8.742, 22.411], [0.364, 10.491, 22.122], [0.041, 5.241, 23.939], [5.288, 5.24, 23.942], [9.4, 8.607, 20.0], [2.864, 3.685, 19.839], [9.392, 6.99, 23.516], [8.141, 10.483, 21.935], [4.19, 5.265, 20.062], [7.05, 3.566, 18.237], [4.696, 0.405, 18.856], [8.192, 10.313, 19.851], [2.887, 3.492, 21.932], [9.397, 10.487, 23.515], [8.101, 5.242, 23.889], [8.104, 1.742, 23.89], [0.358, 8.826, 18.577], [2.847, 5.245, 23.885], [1.773, 10.371, 18.213], [7.468, 4.965, 14.387], [6.728, 8.74, 22.419], [2.883, 6.999, 21.93], [0.362, 3.492, 22.123], [2.851, 1.742, 23.884], [4.14, 6.991, 23.514], [5.291, 1.739, 23.942], [3.031, 7.018, 19.786], [5.743, 9.073, 15.965], [8.101, 8.739, 23.892], [5.581, 5.162, 18.551], [4.016, 1.335, 12.832], [3.086, 6.333, 16.35], [4.743, 6.885, 14.78], [8.385, 6.247, 16.158], [8.169, 10.037, 15.879], [9.96, 4.797, 16.651], [4.92, 4.751, 16.667], [0.819, 4.14, 15.018], [3.044, 8.528, 15.692], [3.121, 4.198, 15.02], [5.23, 4.846, 14.234], [9.102, 1.432, 16.301], [5.551, 8.783, 18.29], [6.95, 5.216, 20.26], [3.59, 7.922, 10.733], [0.691, 8.428, 14.968], [4.088, 8.695, 19.922], [4.871, 4.755, 12.194], [9.614, 7.048, 18.055], [8.896, 8.066, 15.219]]}, "structure_after_r2SCAN": {"cell_angstrom": [10.5, 10.5, 29.0], "elements": "O Si Si Si O O O Si O O O Si Si O Si O Si Si Si O Si O O Si O O O Si Si O O O O O Si O O Si O O Si O O O O Si O O Si O O O O Si O Si O O O Si Si O O Si O O O O O O O O Hf O O Hf O O O O Hf O O Hf Hf O Hf O O O Hf O Hf O O O O O Hf O Hf O O O Hf O O Hf O O Hf Hf O O Hf O O O O Hf Hf O O O O Hf O Hf O O Hf O O O Hf O O O Hf O Hf O O Hf O Dy O Dy Dy O O Dy O O Dy O Dy O Sm Sm O O O O", "tags": "11100011111001000110111001011001110001011000001100101011000001110010000121212211121221122211111221212111221211112122221122111122221211222222112111111111111111111111", "positions_angstrom": [[7.578, 2.474, 13.038], [3.67, 4.435, 11.252], [6.625, 7.054, 9.038], [1.159, 3.825, 5.847], [6.919, 7.622, 5.863], [6.469, 1.469, 6.084], [9.861, 4.341, 9.798], [8.235, 4.478, 10.108], [1.368, 1.213, 12.646], [7.591, 0.831, 10.887], [4.802, 10.007, 10.984], [8.874, 3.632, 6.172], [10.361, 4.846, 8.348], [6.551, 0.1, 13.105], [3.841, 4.795, 5.651], [1.033, 4.197, 7.434], [7.846, 0.888, 6.761], [7.09, 1.545, 9.532], [4.208, 0.4, 9.7], [4.77, 3.497, 5.252], [8.508, 3.858, 13.048], [0.044, 0.385, 10.588], [0.73, 9.191, 12.74], [8.081, 8.376, 6.746], [1.217, 0.791, 8.084], [8.11, 4.65, 11.704], [1.856, 8.238, 7.264], [4.832, 8.112, 14.674], [0.887, 10.183, 9.359], [8.982, 2.022, 6.466], [10.392, 9.069, 8.716], [9.218, 0.346, 12.917], [5.68, 7.542, 10.222], [1.556, 5.94, 14.702], [2.26, 1.358, 6.981], [3.602, 4.779, 7.25], [3.718, 9.927, 8.474], [7.783, 0.984, 12.452], [2.317, 4.683, 5.058], [10.038, 3.552, 13.174], [2.756, 1.708, 11.962], [7.567, 8.204, 8.306], [1.594, 2.268, 5.832], [10.159, 4.002, 5.221], [4.715, 6.122, 5.329], [6.066, 3.047, 6.135], [2.949, 5.859, 11.29], [5.478, 1.342, 9.393], [0.318, 7.854, 7.74], [0.245, 6.421, 8.513], [2.028, 9.3, 10.1], [8.157, 9.908, 6.205], [2.66, 3.315, 11.99], [4.162, 3.597, 8.192], [7.529, 3.087, 9.644], [5.025, -0.166, 12.575], [7.372, 3.883, 5.61], [3.384, 2.216, 7.793], [7.768, 0.681, 8.347], [3.17, 9.232, 7.098], [5.41, 7.195, 6.339], [3.934, 3.952, 9.715], [7.564, 5.79, 9.464], [0.231, 0.096, 12.181], [5.585, 6.609, 7.854], [2.811, 0.039, 6.204], [3.03, 1.265, 10.421], [9.612, 7.793, 6.619], [8.996, 4.578, 7.495], [4.389, 8.449, 6.407], [5.712, 3.369, 7.707], [4.576, 8.901, 13.214], [4.424, 10.117, 23.055], [1.888, 4.884, 19.818], [5.896, 10.118, 21.67], [0.392, 1.017, 17.039], [3.131, 8.375, 23.427], [8.416, 6.616, 21.475], [1.882, 1.928, 15.942], [5.409, 1.543, 15.924], [6.297, 1.364, 17.646], [8.42, 3.117, 21.477], [10.197, -0.0, 18.701], [4.424, 3.118, 23.057], [7.008, 4.87, 21.961], [7.517, 10.07, 17.531], [0.628, 4.9, 17.95], [5.891, 6.619, 21.668], [0.325, 1.367, 23.478], [0.324, 8.369, 23.48], [3.764, 2.675, 16.227], [10.366, 2.723, 18.306], [8.652, 3.174, 19.317], [7.292, 6.342, 17.628], [2.415, 1.444, 19.774], [3.171, 10.119, 21.469], [5.572, 8.366, 23.483], [2.566, 4.008, 17.478], [9.676, 3.117, 23.058], [4.659, 6.503, 17.734], [1.758, 4.872, 21.956], [7.181, 8.303, 19.718], [10.566, 9.335, 16.36], [1.938, 6.702, 17.756], [1.761, 1.37, 21.954], [0.64, 6.621, 21.665], [1.91, 8.373, 19.83], [7.011, 1.368, 21.963], [4.756, 2.686, 18.263], [7.536, 1.344, 19.702], [3.249, 10.072, 19.314], [8.541, 6.587, 19.292], [5.896, 3.119, 21.67], [9.718, 4.919, 19.441], [1.76, 8.37, 21.953], [0.645, 10.12, 21.664], [0.323, 4.869, 23.48], [5.569, 4.869, 23.483], [9.674, 8.262, 19.582], [3.17, 3.31, 19.389], [9.674, 6.618, 23.057], [8.422, 10.112, 21.477], [4.478, 4.893, 19.637], [7.352, 3.209, 17.787], [4.979, 0.028, 18.368], [8.47, 9.957, 19.394], [3.169, 3.12, 21.473], [9.679, 10.116, 23.056], [8.382, 4.87, 23.431], [8.385, 1.37, 23.432], [0.632, 8.478, 18.167], [3.129, 4.874, 23.427], [2.072, 9.992, 17.76], [7.82, 4.697, 14.27], [7.01, 8.368, 21.96], [3.164, 6.628, 21.471], [0.644, 3.12, 21.665], [3.132, 1.371, 23.426], [4.421, 6.62, 23.056], [5.573, 1.368, 23.483], [3.32, 6.651, 19.327], [6.066, 8.725, 15.537], [8.382, 8.368, 23.433], [5.876, 4.805, 18.138], [4.018, 1.086, 12.863], [3.372, 5.913, 15.94], [5.051, 6.514, 14.405], [8.726, 5.946, 15.843], [8.433, 9.706, 15.4], [10.352, 4.477, 16.186], [5.19, 4.369, 16.295], [1.158, 3.781, 14.472], [3.38, 8.132, 15.416], [3.446, 3.829, 14.665], [5.619, 4.439, 14.01], [9.345, 1.106, 15.919], [5.84, 8.42, 17.853], [7.24, 4.848, 19.823], [3.601, 7.861, 10.828], [0.997, 8.079, 14.596], [4.371, 8.331, 19.481], [5.057, 4.341, 12.027], [9.933, 6.695, 17.667], [9.193, 7.733, 14.844]]}, "notes_on_the_results": {"known_limit": "Where our DFT code holds a lanthanide's 4f shell in the core, it uses pslibrary's PAW files with an added f projector. That projector was set by agreement with VASP, so a repeat in VASP isn't wholly independent. "}, "run_times": ["melt and quench of 2 cells with the learned potential PET-MAD, 64 runs (164 atoms): 2,102 to 5,793 s each on 4 vCPUs (AMD EPYC, Intel Xeon).", "r²SCAN relaxation in our DFT code, 128 runs (164 atoms): 162 to 1,256 s each on 16 vCPUs (AMD EPYC, Intel Xeon).", "HSE06 single point in our DFT code, 4 runs (164 atoms): 432 to 1,277 s each on 16 vCPUs (AMD EPYC, Intel Xeon)."]}